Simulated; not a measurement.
{"formula": "Rb2KAsBr6", "space_group": "Fm-3m", "property": "orbital make-up of the electronic states", "method": {"name": "r²SCAN+rVV10, with Löwdin's projections of the states", "program": "our DFT code", "known_error": "In our tests on 61 crystals, our DFT code and VASP agreed within 0.05 eV on a centre and 1 point on a share nine times in ten, but another choice of orbitals often changes a share by 10 to 60% of itself, and typically moves a centre by 0.1 eV, or by 0.3 for an early metal's d and 0.7 for a metal's p."}, "notes": ["Our DFT code projects the states on free atoms' orbitals, made orthogonal by Löwdin's method, and our own script averages over energy, so counts and shares are approximate.", "A shell's centre is the mean energy of the middle 80% of its filled states, over all its element's atoms, and its marks are the means around their 10% and 90% points. Its count includes its share of the bonds, so a formally empty shell has one too.", "Energies are from the valence-band top, and states are counted down to −17 eV. A shell may have gaps between its marks, so its centre is a mean and needn't be a level. Weight in a distant band can pull a mark far out, and the centre too.", "The shares of the highest filled and the lowest empty state are means over any states that are degenerate with them. Those within 0.3 eV can differ, since a flatter band nearby can outweigh that state.", "The rest of the states lies in shells that aren't named, such as most elements' outer s, or in no orbital, as between the atoms. Most metals' empty p shells aren't projected on, so their neighbours' counts and shares take in part of that weight.", "These states are calculated without spin–orbit coupling, which would split Br 4p and Rb 4p.", "The remaining notes are on the crystal's structure and ground state.", "The gap of a halide in r²SCAN+rVV10 is typically 25 to 35% too narrow, by our tests."], "values": {"filled_shells": {"Rb 4p": {"electrons_per_atom": 6.0, "centre_eV": -10.01, "lower_mark_eV": -10.0, "upper_mark_eV": -10.0}, "K 3p": {"electrons_per_atom": 6.0, "centre_eV": -12.18, "lower_mark_eV": -12.6, "upper_mark_eV": -12.1}, "As 4s": {"electrons_per_atom": 2.0, "centre_eV": -9.17, "lower_mark_eV": -14.6, "upper_mark_eV": -0.1}, "As 4p": {"electrons_per_atom": 2.4, "centre_eV": null, "lower_mark_eV": null, "upper_mark_eV": -3.7}, "Br 4p": {"electrons_per_atom": 5.5, "centre_eV": -1.45, "lower_mark_eV": -3.3, "upper_mark_eV": -0.5}}, "shares_within_0.3_eV_of_the_valence_band_top_percent": {"Br 4p": 79, "As 4s": 18, "the rest": 2}, "shares_within_0.3_eV_of_the_conduction_band_bottom_percent": {"As 4p": 54, "Br 4p": 26, "the rest": 20}, "shares_of_the_highest_filled_state_percent": {"Br 4p": 80, "As 4s": 18, "the rest": 2}, "shares_of_the_lowest_empty_state_percent": {"As 4p": 54, "Br 4p": 22, "the rest": 24}}, "structure": {"cell": {"a": 11.305}, "sites": [["Rb", "8c", 0.25, 0.25, 0.25], ["K", "4a", 0, 0, 0], ["As", "4b", 0.5, 0.5, 0.5], ["Br", "24e", 0.2676, 0, 0]], "relaxed_in": "r²SCAN+rVV10", "starting_structure": "a calculated one from the Materials Project"}, "ground_state": {"method": "r²SCAN+rVV10", "program": "our DFT code", "energy_above_hull_meV_per_atom": 76, "magnetic_order": "none"}, "notes_on_the_results": {"notes": ["Part of As 4p lies far down, among the s bands, which pull its lower mark down to −12.7 eV, and can pull its centre too, which comes out at −4.53 eV, so neither is given as a value.", "The highest energy at which Rb 4p holds most of the states is −9.99 eV, and the next band begins 0.15 eV above that. The highest energy at which K 3p holds most of the states is −12.14 eV, and the next band begins 2.10 eV above that."]}, "run_times": {"this_property": ["Our DFT code, r²SCAN+rVV10 single point with density of states (10 atoms, 4×4×4 k-mesh, 9×9×9 k-mesh for the density of states): 9 s on 16 vCPUs (Intel Xeon)."]}}